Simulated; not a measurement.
{"formula": "Cs2Sc2US6", "space_group": "C2/m", "property": "effective masses", "method": {"name": "r²SCAN+rVV10 without spin–orbit coupling or phonons, as the bare bands' conductivity masses, averaged over each edge's carriers at 300 K", "program": "The DFT code and BoltzTraP2 26.3.1"}, "notes": ["A carrier's mass is the harmonic mean over directions.", "The distance to the next band is the least at one k-point, among the states within 0.1 eV of the edge.", "The masses are averaged over magnetic domains.", "A density-of-states mass is that of one band with both spins which would hold as many carriers.", "The moments are held in their order, which a real crystal may have lost at 300 K. Another order, even of nearly the same energy, can halve or double a heavy mass.", "Values are capped at 50 mₑ. A heavier mass is only rough, and the interpolation's noise can make it far too light.", "In reality an actinide's 5f bands are much changed by spin–orbit coupling and by correlation, which are left out, so the figures for any edge that is made of them are only a rough guide.", "Coordinates of k are in the reciprocal axes of the conventional cell.", "The remaining notes are on the crystal's structure and ground state.", "A partly filled 5f shell has several states in r²SCAN, and a calculation can end in one that is up to 0.1 eV per atom above the lowest, with another gap and another ranking of the magnetic orders.", "The ground state's moments on uranium are the spins alone, without the orbital moments that spin–orbit coupling brings. The real moments on uranium, and their order, may be quite different, or they may vanish.", "r²SCAN puts the filled 5f levels of uranium too high and the empty ones too low, so the real gap may be much wider than r²SCAN's.", "r²SCAN+rVV10 can choose the wrong magnetic order, or give one to a crystal that really has none."], "caution": "Some of these results are doubtful; see the notes after them.", "structure": {"cell": {"a": 6.666, "b": 11.654, "c": 8.438, "beta": 105.36}, "sites": [["Cs", "4g", 0, 0.1659, 0], ["Sc", "4h", 0, 0.3328, 0.5], ["U", "2c", 0, 0, 0.5], ["S", "4i", 0.2866, 0, 0.3257], ["S", "8j", 0.2295, 0.1723, 0.6737]], "relaxed_in": "r²SCAN+rVV10", "starting_structure": "a calculated one from the Alexandria database"}, "values": {"electron_mass_mₑ": 3.7, "electron_masses_by_direction_mₑ": {"along b": 2.3, "along a": 2.7, "normal to the ab plane": "over 50"}, "electron_density_of_states_mass_mₑ": 4.4, "effective_density_of_conduction_states_at_300_K_per_cm3": 2.3e+20, "conduction_bottom_at": "zone-boundary point k = (0.5, 0.5, −0.5)", "distance_to_the_next_conduction_band_of_its_spin_eV": 0.24, "distance_to_the_conduction_bottom_of_the_other_spin_eV": 0.49, "hole_mass_mₑ": 11, "hole_masses_by_direction_mₑ": {"along b": 6.5, "at 2° from a": 9.5, "at 2° from the normal to the ab plane": "over 50"}, "hole_density_of_states_mass_mₑ": 10, "effective_density_of_valence_states_at_300_K_per_cm3": 7.9e+20, "valence_top_at": "Γ", "distance_to_the_next_valence_band_of_its_spin_eV": 0.0, "distance_to_the_valence_top_of_the_other_spin_eV": 1.38}, "ground_state": {"method": "r²SCAN+rVV10", "program": "dft", "energy_above_hull_meV_per_atom": 0, "magnetic_order": "ferromagnetic", "kind_of_order_is_decided_in_this_method": false}, "notes_on_the_results": {"notes": ["Electrons, whose edge lies at the zone-boundary point k = (0.5, 0.5, −0.5): 2.34 mₑ along b, 2.74 along a and 70 normal to the ab plane, with a harmonic mean of 3.72. Their density-of-states mass, that of one band with both spins which would hold as many carriers as all their valleys do, is 4.44 mₑ. At the edge's own wavevector, the next band of its spin lies 0.40 eV higher. Among the states within 0.1 eV of the edge, that vertical distance falls to about 0.24 eV. The other spin's edge lies about 0.49 eV higher.", "The valence band comes within 0.02 eV of its top at the zone-boundary point k = (0.5, 0.5, −0.5) too.", "Holes, whose edge lies at Γ: 6.45 mₑ along b, 9.52 at 2° from a and 65 at 2° from the normal to the ab plane, with a harmonic mean of 10.9. Their band comes within 0.02 eV of that edge at the zone-boundary point k = (0.5, 0.5, −0.5), where the gap counts as direct. Their density-of-states mass, that of one band with both spins which would hold as many carriers as all their valleys do, is 9.97 mₑ. At the edge's own wavevector, the next band of its spin lies 0.10 eV lower. Among the states within 0.1 eV of the edge, that vertical distance falls to zero. The other spin's edge lies about 1.38 eV lower.", "HSE06 puts a band edge in another valley, so the masses may differ from these.", "The gap of these bands, 0.76 eV, is well under HSE06's, 2.48, so their edges may be other states than the real ones, or have other shapes.", "The remaining notes are on the crystal's structure and ground state.", "The magnetic order is undecided, since the lowest states are too close to rank with confidence.", "A distortion to a lower symmetry strains the crystal by up to 0.4% and shifts atoms by up to 0.01 Å, which is averaged out in the structure that is given."], "on_the_method": {"known_error": "We have no test on magnets or on bands as narrow as its electrons' and holes', whose masses depend strongly on the functional, and whose real carriers often hop as small polarons."}}, "run_times": {"this_property": ["r²SCAN+rVV10 single point with band energies, 5 runs (11 atoms, 144 k-points, spin-polarised): from 40 s (bands at 306 k-points) to 90 s (bands at 320 k-points) on 16 vCPUs (Intel Xeon), summing to 5.3 min.", "BoltzTraP2, band interpolation and Boltzmann transport (11 atoms, 6 bands, 408 irreducible k-points): 7 s on 4 vCPUs (AMD EPYC).", "Together these used 85 vCPU-minutes."]}}